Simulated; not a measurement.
{"formula": "ZnInAlF6", "space_group": "Imma", "property": "dielectric response", "method": {"name": "r²SCAN perturbation theory, at 0 K", "program": "dft", "known_error": "In our tests against measurements, in r²SCAN, electronic permittivities of main-group and closed-shell compounds were typically 4% too high (65 crystals)."}, "notes": ["The indices and the reflectance, at normal incidence, hold well below the gap and above the vibrations, and the polarisability is by Clausius and Mossotti's relation. A single permittivity is a mean over directions, and the single index and the reflectance follow from the mean electronic permittivity. The principal indices are listed lowest first, and the birefringence is their spread.", "Tensors have x along a and y in the plane of a and b, and a Born tensor is that of the atom at its site's listed position, with a row for each direction of the field. An element's sites are numbered in the structure's order.", "The listed frequencies are harmonic, at Γ and transverse, with each degenerate set given once, and a negative one is imaginary. Stability away from Γ wasn't calculated.", "The remaining notes are on the crystal's structure and ground state.", "The gap of a halide in r²SCAN is typically 25 to 35% too narrow, by our tests."], "values": {"static_permittivity": null, "electronic_permittivity": 2.62, "ionic_permittivity": null, "refractive_index": 1.62, "principal_refractive_indices": [1.594, 1.615, 1.643], "birefringence": 0.049, "reflectance_below_the_gap": 0.056, "electronic_polarisability_Å3_per_formula_unit": 10.6, "static_permittivity_tensor": null, "electronic_permittivity_tensor": [[2.7, 0, 0], [0, 2.54, 0], [0, 0, 2.61]], "born_charges_e": [{"site": "Zn", "mean": 2.35, "tensor": [[2.39, 0, 0], [0, 2.2, -0.27], [0, -0.33, 2.45]]}, {"site": "In", "mean": 1.67, "tensor": [[1.56, 0, 0], [0, 1.57, 0], [0, 0, 1.88]]}, {"site": "Al", "mean": 3.06, "tensor": [[2.94, 0, -0.05], [0, 3.3, 0], [-0.03, 0, 2.95]]}, {"site": "F1", "mean": -1.12, "tensor": [[-1.57, 0, 0], [0, -0.92, 0], [0, 0, -0.87]]}, {"site": "F2", "mean": -1.27, "tensor": [[-0.82, 0, 0], [0, -1.24, 0], [0, 0, -1.74]]}, {"site": "F3", "mean": -1.17, "tensor": [[-1.13, 0, -0.21], [0, -1.23, -0.18], [-0.23, -0.15, -1.17]]}], "infrared_active_frequencies_cm-1": [-27, 11, 43, 126, 130, 150, 157, 179, 183, 205, 247, 251, 268, 283, 314, 334, 383, 402, 413, 441, 567, 609, 610, 614, 622], "permittivity_that_each_adds": null, "other_optical_frequencies_cm-1": [-11, 42, 53, 81, 91, 131, 137, 140, 149, 163, 221, 223, 226, 233, 312, 320, 326, 347, 379, 410, 428, 437, 529, 588, 627, 629], "highest_polar_longitudinal_frequency_cm-1": 688}, "structure": {"cell": {"a": 7.051, "b": 7.157, "c": 10.034}, "sites": [["Zn", "4a", 0, 0, 0], ["In", "4e", 0, 0.25, 0.6594], ["Al", "4c", 0.25, 0.25, 0.25], ["F", "4e", 0, 0.25, 0.2958], ["F", "4e", 0, 0.25, 0.9063], ["F", "16j", 0.2085, 0.0708, 0.1286]], "relaxed_in": "r²SCAN", "starting_structure": "a calculated one from the Alexandria database"}, "ground_state": {"method": "r²SCAN", "program": "dft", "energy_above_hull_meV_per_atom": 15, "magnetic_order": "none"}, "notes_on_the_results": {"notes": ["The static permittivity is too unsure to count as a result. A vibration at Γ is imaginary, at 27i cm⁻¹, so in r²SCAN the crystal would distort, unless zero-point motion or heat holds it. The ions' response holds only at a minimum. Moving the atoms along the vibration at 27i cm⁻¹ would lower the space group to Ima2. From the electrons and the real vibrations alone, the static permittivity would be 5.43 along a, 195 along b and 16.0 along c, with a mean of 72.1. That leaves out a polar vibration that came out imaginary or at zero, so a real crystal's value may be far higher for a field along that vibration's dipole.", "The lowest optical vibration's kinetic energy is 64% In and 24% F, and the highest one's 51% F and 49% Al.", "By site, the lowest vibration's kinetic energy is 64% In and 15% F3.", "The structure's symmetry forbids piezoelectricity."]}, "run_times": {"this_property": ["r²SCAN DFPT Γ-point phonons, permittivity and Born charges with their ground state (18 atoms, 48 k-points, further k-points of its own for the field's response): 43 s on 16 vCPUs (Intel Xeon)."]}}